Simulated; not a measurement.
{"formula": "Eu9MgB20O41S2", "space_group": "P6_3/m", "property": "a calculation that gave no result", "of": "relaxed structure and ground state", "method": {"name": "BEEF-vdW", "program": "VASP 6.6.1", "in_general": "The crystal is relaxed with density functional theory in VASP, a plane-wave PAW code, using BEEF-vdW, a nonlocal van der Waals functional that was trained on molecules, solids and surfaces, with spin. DFT starts from a learned potential's guess (PET-MAD or PET-OMat) where that lies near the starting structure, and from the starting structure too where the guess goes far. A few collinear magnetic orders are tried wherever a moment survives, and the relaxation keeps the starting symmetry unless such an order lowers it. All this is at 0 K, for perfectly ordered crystals, without zero-point energy, spin–orbit coupling or a Hubbard U. VASP gives the energies, forces and stresses, and our own optimiser moves the atoms and the cell, with the stress corrected for the finite cutoff."}, "notes": ["Its times may leave out other runs that it had begun."], "structure": {"relaxed_in": null, "starting_structure": "a measured one from the Crystallography Open Database", "before_relaxation": {"space_group": "P6_3/m", "cell": {"a": 8.271, "c": 24.919}, "sites": [["Eu", "6h", 0.0898, 0.3155, 0.25], ["Eu", "12i", 0.1081, 0.7729, 0.6038], ["Mg", "2b", 0, 0, 0], ["B", "4f", "1/3", "2/3", 0.5313], ["B", "12i", 0.1357, 0.5019, 0.6999], ["B", "12i", 0.1386, 0.7328, 0.0377], ["B", "12i", 0.1447, 0.628, 0.1318], ["O", "4f", "1/3", "2/3", 0.5886], ["O", "6h", 0.4254, 0.3911, 0.25], ["O", "12i", 0.0259, 0.3968, 0.6538], ["O", "12i", 0.0858, 0.8592, 0.0527], ["O", "12i", 0.1127, 0.5926, 0.0728], ["O", "12i", 0.1796, 0.6971, 0.6939], ["O", "12i", 0.1845, 0.4806, 0.1484], ["O", "12i", 0.2042, 0.734, 0.5132], ["S", "4e", 0, 0, 0.1711]]}}, "notes_on_the_results": {"notes": ["It was stopped before it finished."]}, "run_times": {"this_calculation": ["The learned potential PET-OMat, first guess at the structure, which DFT may not use (146 atoms): 31 s on 4 vCPUs (AMD EPYC).", "VASP, BEEF-vdW single point, unfinished, 2 runs (146 atoms, 9 k-points, spin-polarised, light settings): 10 h each on 32 vCPUs.", "Together these used 640 vCPU-hours."]}}